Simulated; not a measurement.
{"formula": "Rb2NpO2F4", "space_group": "C2/m", "property": "electric field gradients and quadrupole couplings", "method": {"name": "r²SCAN+U (U = 1 eV on Np)", "program": "dft", "known_error": "In our tests on 74 crystals, none a known magnet or with a U, 83 quadrupole couplings lay typically 10% from the measured ones, but small ones can be far off, and in four salts with nearly degenerate d orbitals Fe's Mössbauer splittings were mostly 1.6 to 3 times too large."}, "notes": ["The gradients are for atoms at rest. Vzz is the tensor's principal value of largest size. A coupling is the size of eQVzz/h, for the isotope's tabulated quadrupole moment Q (Stone, IAEA, INDC(NDS)-0833, 2021).", "Spin–orbit coupling is left out, which can move the gradients at and beside Np. In our tests it moved some heavy elements' by next to nothing, and Bi's in Bi₂Se₃ by over half.", "The gradients are those of the magnetic state, whose order, uneven filling of the orbitals or slight distortion can give a site a gradient or an asymmetry that the structure's symmetry forbids. Where it makes a site's atoms differ, the largest is given. An NQR line leaves out the hyperfine field of that order, which would split it.", "The remaining notes are on the crystal's structure and ground state.", "The ground state's moments on neptunium are the spins alone, without the orbital moments that spin–orbit coupling brings. The real moments on neptunium, and their order, may be quite different, or they may vanish.", "With spin–orbit coupling a gap in r²SCAN+U is usually too narrow, so it needn't be nearer the real one than the gap without.", "r²SCAN+U can choose the wrong magnetic order, or give one to a crystal that really has none."], "caution": "Some of these results are doubtful; see the notes after them.", "values": {"sites": {"Rb": {"Vzz_1e21_V_per_m2": -2.28, "asymmetry": 0.53, "Vzz_axis": "at 40° to its shortest bond (to F)", "isotope": "87Rb", "quadrupole_coupling_size_MHz": 7.36, "highest_NQR_line_MHz": 3.85}, "Np": {"Vzz_1e21_V_per_m2": null}, "O": {"Vzz_1e21_V_per_m2": 3.1, "asymmetry": 0.04, "isotope": "17O", "quadrupole_coupling_size_MHz": 1.92, "highest_NQR_line_MHz": 0.576}, "F": {"Vzz_1e21_V_per_m2": -3.89, "asymmetry": 0.97}}}, "structure": {"cell": {"a": 10.519, "b": 6.411, "c": 4.773, "beta": 91.93}, "sites": [["Rb", "4i", 0.3384, 0, 0.6976], ["Np", "2a", 0, 0, 0], ["O", "4i", 0.134, 0, 0.2399], ["F", "8j", 0.0924, 0.2529, 0.7764]], "relaxed_in": "r²SCAN+U (U = 1 eV on Np)", "starting_structure": "a calculated one, made by putting other elements into a structure from the Materials Project or the Crystallography Open Database and relaxing it with the learned potential PET-OMat"}, "ground_state": {"method": "r²SCAN+U", "program": "dft", "energy_above_hull_meV_per_atom": 0, "magnetic_order": "ferromagnetic", "kind_of_order_is_decided_in_this_method": false}, "notes_on_the_results": {"notes": ["In 10²¹ V/m², Vzz comes out as +103 (asymmetry 0.44) at Np. That isn't given as a value, since the f shell may be partly filled, and this calculation can't be relied on for which of its orbitals are filled.", "Where the asymmetry is near 1, Vzz's sign and axis say little.", "The remaining notes are on the crystal's structure and ground state.", "The magnetic order is undecided, since the lowest states are too close to rank with confidence.", "The electrons with a U may settle in several states, and this is the lowest that a search found in this cell."]}, "run_times": {"this_property": ["r²SCAN+U single point with electric field gradients (9 atoms, 240 k-points, spin-polarised): 16 s on 16 vCPUs (AMD EPYC)."]}}